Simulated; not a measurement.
{"fragment": "WOF", "formula": "WOF", "covered_by": "F*, 12 in the cell, or 9.6 a nm²", "face": "tetragonal WSi₂(112)", "about": "Part of a network of reactions for the thermal atomic layer deposition of WSi2 on itself. The slab was cut from the crystal at rev-vdW-DF2's lattice (a = 3.226, c = 7.858 Å), and is 8.4 Å thick, with its lowest 57% of atoms held and Si outermost. In rev-vdW-DF2 it had the lowest surface energy of 19 endings of 9 low-index faces that aren't polar, each in its smallest cell, at chemical potentials midway between those of the film's equilibria with its two neighbouring solids. In rev-vdW-DF2's tests of this slab with Cl, CO and an adatom, a finer k-mesh than the energies' moved an energy of adsorption by up to 0.005 eV (0.3%), a wider cell (where the site was the same) by 0.04 eV (2.4%), and more held layers by 0.09 eV (5.5%), where the percentages are of those energies' mean size. Its outer atoms shift off their symmetric places, in patterns that lie within 0.02 eV a cell of one another. The film is taken to be this form of the crystal, though it may grow in another, or be amorphous.", "method": "Plane-wave PAW DFT in our DFT code. rev-vdW-DF2 made the structures and vibrations, from starts that learned potentials proposed, and r²SCAN+rVV10, optB88-vdW and RPBE are single points on those structures. optB88-vdW is close kin to rev-vdW-DF2, so their agreement shows little. RPBE has no dispersion, so it binds large fragments too weakly, to the slab and to each other. A star marks what is adsorbed. Energies are electronic, with no zero-point energy unless they say so. PET-MAD ran with D3 dispersion. The slab is W24Si60, with its lowest 48 atoms held, in a cell of 1.24 nm² by 25 Å, with a dipole correction. Its k-mesh is 2×2 shifted for structures and 3×3 for energies, which are extrapolated from a Gaussian smearing of 0.2 eV. Each energy had a search for lower electronic states. rev-vdW-DF2's also tested for a magnet, and the other methods have spin only where it found one. In a bond or a structure the slab's atoms are marked (s) and the layer's (l), and z is from the slab's highest atom under the layer alone. Atoms count as bonded within 1.22 times the sum of their covalent radii plus 0.1 Å, and hollows of different stacking aren't told apart. Wavenumbers are with the slab held still, so by the reduced mass the stretch of a bond to one of its atoms is too low, by up to about half where that atom is much the lighter. The layer is held still too, so the stretch of a heavy atom's bond to one of its light atoms can be several times too low. The layer's copies are spectators, and whatever the equation names is added to them. Every structure has that same count, which stay whole on the slab but are arranged anew, and its energy is taken against the layer alone, as its own search arranged it, which needn't be the lowest way. What is added can squeeze the spectators into the rest of a small cell, which can cost more than on a wide face at this coverage. Only a metal atom that is added, bare or in a complex, may bond to spectators, and not if one of its ligands is their like. Any other bond to one counts as another species, and so as another step. Whether such a layer would form, or last at a process's temperature, isn't tested here.", "the_layer_alone_in_rev-vdW-DF2": {"copies_by_their_bonds": {"F to 1 Si": 9, "F to 1 Si and 1 W": 3}, "it_rebuilds_the_face": "It moves atoms of the slab by up to about 1.4 Å."}, "known_errors": ["Against 9 binding energies of H, O and small molecules on Ru, Rh and Ir, derived from measurements, the mean absolute error was 0.33 eV (29% of the mean size) in rev-vdW-DF2, 0.49 (43%) in r²SCAN+rVV10, 0.33 (29%) in optB88-vdW and 0.29 (25%) in RPBE. In rev-vdW-DF2, all of them were too strong. RPBE's error is mostly that of NH₃ and two alkanes, which it binds too weakly or not at all. In rev-vdW-DF2, 7 differences between them of over 0.2 eV (0.61 on average) were 25% off, and 100% had the right sign. So rev-vdW-DF2 missed our pass mark (0.2 eV and 25%, with differences under 50% off and 85% right in sign). Trends between faces are barely tested. No measured case had a halogen, a precursor or a large ligand, or was on Mo or a compound.", "In all 26 whole reactions that were checked against tabulated enthalpies (of metal halides, carbonyls and RuO₄), all four methods put the way from the gaseous precursor to the film too far uphill, by a mean 1.6 to 1.9 eV a molecule (47% to 57% of the mean size). Their spread doesn't show this error, and how it's shared among the steps is unknown.", "That check is of clean faces. Among spectators only two values were checked, water's binding among O on Ru and CO's barrier to burning among O on Rh (with 0.44 of a layer, against the measured 0.5), and the mean absolute error was 0.18 eV (20% of the mean size) in rev-vdW-DF2, 0.33 (37%) in r²SCAN+rVV10, 0.18 (21%) in optB88-vdW and 0.27 (30%) in RPBE. These are too few for a pass.", "A lower arrangement may exist. A fragment that is no step's reactant has seldom had such a start.", "Of 161 random states and tops on covered faces, a search twice as long from another seed found one lower by over 0.1 eV for 29 (18%), by 1.12 eV at most, and only a higher one for 25. It found one for 1 of the 2 that had none.", "In 14 random cases with no spin in the narrower cells, VASP's r²SCAN+rVV10 gave the saddles' heights over their two ends within 0.008 eV of this program's on average (1.0% of their mean size), and 0.04 eV at worst."], "search": "The learned potential PET-MAD relaxed 124 starts, and then 64 changes to the lowest. Some were set aside, as it bonded to a spectator (21 starts); a spectator rose out of contact with the slab (13 starts); one of the slab's atoms left its site (8 starts); it broke up (8 starts). Another learned potential relaxed the lowest again. DFT relaxed 5 of the proposed structures.", "reaction": "WOF(g) → WOF*", "its_energy_eV": {"covered": {"rev-vdW-DF2": -5.46, "r²SCAN+rVV10": -5.46, "optB88-vdW": -5.4, "RPBE": -4.04, "range": "1.42 eV, 28% of their mean size (0.06 eV without RPBE)", "signs": "agree"}, "clean": {"rev-vdW-DF2": -5.93, "r²SCAN+rVV10": -6.12, "optB88-vdW": -5.79, "RPBE": -4.93}}, "rise_from_the_clean_face_eV": {"rev-vdW-DF2": 0.47, "r²SCAN+rVV10": 0.66, "optB88-vdW": 0.39, "RPBE": 0.89, "range": "0.50 eV, 83% of their mean size (0.27 eV without RPBE)", "signs": "agree"}, "in_rev-vdW-DF2": {"bonded": "W to 5 Si and 2 W; O to 1 Si and 1 W", "bonded_on_the_clean_face": "W to 5 Si and 2 W; O to 1 Si", "bonds_to_the_slab_Å": {"W1–Si(s)": [2.48, 2.54, 2.6, 2.65, 3.08], "W1–W(s)": [2.94, 3.2], "O3–Si(s)": [1.75], "O3–W(s)": [2.23]}, "own_bonds_Å": {"W1–F2": 1.87, "W1–O3": 1.97}, "bader_charge_e": -0.81, "bader_charges_e": {"W1": 1.1, "F2": -0.59, "O3": -1.32}, "work_function_eV": {"the_layer_alone": 6.41, "with_it": 6.55}, "wavenumbers_cm-1": "98 105 126 161 174 342 507 620 648", "to_the_nearest_spectators_Å": ["O3–F(l) 2.62", "W1–F(l) 2.95", "W1–F(l) 3.47"], "structure_Å": "W1 0.00 0.00 -0.32; F2 -0.07 0.72 1.40; O3 1.07 -1.66 -0.37; Si(s) -0.21 -0.02 -2.85; W(s) 2.20 -0.81 -2.10; W(s) -0.95 2.41 -2.20; Si(s) -1.74 -1.60 -1.52; Si(s) 1.40 1.71 -1.44; Si(s) 0.10 -3.07 -0.03; Si(s) -2.42 0.83 -0.75; F(l) 1.08 -3.94 0.93; F(l) -0.86 -2.42 1.12; F(l) -3.04 1.38 0.65"}, "notes_on_the_results": {"doubts": ["WOF*, with the layer, moves an atom of the slab by about 1.38 Å, so it doesn't simply lie on the face as that was cut."]}, "run_times": ["a search for a fragment's layers with the learned potential PET-MAD (113 atoms): 4,293 s on 16 vCPUs (AMD EPYC).", "anneals by molecular dynamics, and relaxations with a learned potential, and not DFT (96 atoms): 97 s on one shared H100.", "relaxations with a learned potential, and not DFT, 2 runs (96 to 99 atoms): 1 to 3 s each on one shared H100.", "rev-vdW-DF2 relaxation of a slab in our DFT code, 10 runs (96 to 99 atoms): 52 to 308 s each on 16 vCPUs (AMD EPYC, Intel Xeon).", "rev-vdW-DF2 single point on a slab in our DFT code, with a search for lower electronic states, 3 runs (96 to 99 atoms): 30 to 286 s each on 16 vCPUs (AMD EPYC, Intel Xeon).", "a search for a fragment's poses with the learned potential PET-MAD (87 atoms): 428 s on 16 vCPUs (AMD EPYC).", "a search for a fragment's poses among spectators with the learned potential PET-MAD (99 atoms): 1,344 s on 16 vCPUs (Intel Xeon).", "r²SCAN+rVV10 single point on a slab in our DFT code, with a search for lower electronic states, 2 runs (96 to 99 atoms): 138 to 146 s each on 16 vCPUs (AMD EPYC).", "optB88-vdW single point on a slab in our DFT code, with a search for lower electronic states, 2 runs (96 to 99 atoms): 41 to 47 s each on 16 vCPUs (AMD EPYC).", "RPBE single point on a slab in our DFT code, with a search for lower electronic states, 2 runs (96 to 99 atoms): 33 to 37 s each on 16 vCPUs (AMD EPYC).", "rev-vdW-DF2 force constants of an adsorbate by finite differences in our DFT code (99 atoms): 205 s on 16 vCPUs (AMD EPYC)."]}